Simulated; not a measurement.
{"formula": "Hg3ZnS4", "space_group": "P-43m", "property": "surface energy and band edges", "of": {"face": "(1 1 0)", "termination": "half a plane of Hg, with S at 0.13 Å beneath it as cut"}, "method": {"name": "r²SCAN+rVV10 on a slab, with HSE06 for the band edges that are marked so", "program": "dft", "known_error": "In our tests on ten faces, ionisation energies were on average 0.4 eV off in HSE06 and 0.8 in r²SCAN, and up to 1.1 and 1.7 too low (MgO), and seven faces' affinities 0.3 and 0.4 eV off on average, and up to 0.9 and 1.2; the surface energy is untested."}, "notes": ["The band edges are the crystal's own, and leave out the face's states in the gap.", "The cut leaves half of one plane on each side, and a face that ends in a whole plane can have very different values.", "The cut breaks 12.8 Hg–S (2.55 Å) bonds per nm², for the two new faces together.", "The slab is bare and stoichiometric. A learned potential (PET-OMat) chose its cut and starting positions, from which r²SCAN+rVV10 relaxed it, with its middle held. A reconstruction may have been missed.", "The values leave out spin–orbit coupling."], "caution": "Some of these results are doubtful; see the notes after them.", "structure": {"cell": {"a": 5.757}, "sites": [["Hg", "3c", 0, 0.5, 0.5], ["Zn", "1a", 0, 0, 0], ["S", "4e", 0.2343, 0.2343, 0.2343]], "relaxed_in": "r²SCAN+rVV10", "starting_structure": "a calculated one from the Alexandria database", "slab": {"atoms": 40, "thickness_A": 20.4, "surface_cell": {"a": 5.76, "b": 8.14, "gamma": 90.0}}}, "values": {"surface_energy_J_per_m2": 0.54, "ionisation_energy_eV": 6.72, "electron_affinity_eV": 6.32, "ionisation_energy_hse06_eV": 7.13, "electron_affinity_hse06_eV": 6.08, "gap_at_face_eV": 0.05, "filled_surface_states_above_valence_top_eV": 0.34, "tensile_surface_stress_averaged_over_directions_N_per_m": 0.2, "outer_atoms_move_out_from_slab_middle_A": {"Hg": -0.68}}, "ground_state": {"method": "r²SCAN+rVV10", "program": "dft", "energy_above_hull_meV_per_atom": 42, "magnetic_order": "none"}, "notes_on_the_results": {"notes": ["Those differ slightly, which adds to the error of any difference between the runs, and can by itself fail a check.", "Relaxing moves Hg atoms by up to 1.1 Å, so the values are of a face that has rearranged, and may no longer end as it was cut.", "Another cut of this face gives 0.43 J/m², as the mean of its two sides.", "The remaining notes are on the crystal's structure and ground state.", "In r²SCAN+rVV10, a gap as narrow as this crystal's is often half the real one, or less."]}, "run_times": {"this_property": ["The learned potential PET-OMat, first guess at the structure, which DFT may not use (8 atoms): 7 s on 4 vCPUs (AMD EPYC).", "The learned potential PET-OMat, screening and relaxations of candidate slabs, 3 runs (at most 128 atoms): from 42 s (1 face) to 4.9 min (9 faces) on 16 vCPUs (Intel Xeon), summing to 7.6 min.", "r²SCAN+rVV10 relaxation in a fixed cell, 2 runs (24 atoms, cell with vacuum): 54 s (12 k-points, 4 steps) and 55 s (16 k-points, 5 steps) on 4 vCPUs (Intel Xeon).", "r²SCAN+rVV10 relaxation in a fixed cell, 5 runs (cell with vacuum): from 21 s (32 atoms, 16 k-points, 4 steps) to 64 s (48 atoms, 8 k-points, 4 steps) on 16 vCPUs (AMD EPYC), summing to 3.9 min.", "r²SCAN+rVV10 single point, 6 runs: from 7 s (8 atoms, 150 k-points) to 1.7 min (24 atoms, 20 k-points, cell with vacuum) on 4 vCPUs, summing to 3.1 min.", "r²SCAN+rVV10 single point, 6 runs (cell with vacuum): from 15 s (32 atoms, 25 k-points) to 92 s (72 atoms, 10 k-points) on 16 vCPUs (AMD EPYC), summing to 4.4 min.", "r²SCAN+rVV10 single point with band energies (32 atoms, 25 k-points, bands at 20 k-points, cell with vacuum): 36 s on 16 vCPUs (AMD EPYC).", "r²SCAN+rVV10 single point with band energies (8 atoms, 5×5×5 k-mesh, bands at 1 k-point): 9 s on 4 vCPUs (AMD EPYC).", "HSE06 single point with band energies (8 atoms, 5×5×5 k-mesh, bands at 2 k-points): 26 s on 16 vCPUs (AMD EPYC).", "HSE06 single point (24 atoms, 9 k-points, cell with vacuum): 3.4 min on 16 vCPUs (AMD EPYC).", "r²SCAN+rVV10 single point (40 atoms, 20 k-points, cell with vacuum): 39 s on 16 vCPUs (AMD EPYC).", "r²SCAN+rVV10 single point, 2 runs (24 atoms, 6 k-points, cell with vacuum): 21 to 26 s each on 4 vCPUs (AMD EPYC).", "r²SCAN+rVV10 single point with band energies, 2 runs (40 atoms, 20 k-points, cell with vacuum): 66 s (bands at 22 k-points) and 92 s (bands at 29 k-points) on 16 vCPUs (AMD EPYC).", "HSE06 single point, 2 runs (24 atoms, 6 k-points, cell with vacuum): 53 to 60 s each on 16 vCPUs (AMD EPYC).", "Together these used 7.2 vCPU-hours.", "These runs were for 4 cuts of its faces together."]}}